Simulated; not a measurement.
{"formula": "Ag6ReF12", "space_group": "R-3", "property": "Bader charges", "method": {"name": "r²SCAN, with Bader's analysis of the density", "program": "our DFT code", "known_error": "In our tests on over 100 crystals, our DFT code's and VASP's mean charges of an element differed by 0.01 e in the median, and by about 0.3 e at most, in perchlorates, where our DFT code's match a calculation with all the electrons."}, "notes": ["A Bader charge is not an oxidation state: in a salt it's usually smaller, and in an alloy it also counts how the atoms share the space.", "Our own script averages the atoms' charges, and gives any maximum of the density on a bond between two like atoms of a non-metal or metalloid to those atoms.", "Electrons between the atoms, as in an electride, count as an atom's unless the density has a maximum there.", "The values leave out spin–orbit coupling.", "The remaining notes are on the crystal's structure and ground state.", "Without a U, r²SCAN can turn an insulating oxide or halide with moments into a metal.", "The magnetic orders were compared without spin–orbit coupling, which is strong on Re, and can change which is lowest.", "r²SCAN can give a metal moments that are too large, or that the real one lacks, and can choose the wrong order."], "caution": "The crystal's structure or ground state is in some doubt; see the notes after the results.", "values": {"mean_charges_e": {"Ag": 0.92, "Re": 2.76, "F": -0.69}, "mean_basin_volumes_Å3": {"Ag": 19.2, "Re": 10.8, "F": 13.9}}, "structure": {"cell": {"a": 10.165, "c": 9.823}, "sites": [["Ag", "18f", 0.0323, 0.2462, 0.6427], ["Re", "3a", 0, 0, 0], ["F", "18f", 0.0147, 0.2255, 0.3924], ["F", "18f", 0.057, 0.1784, 0.8933]], "relaxed_in": "r²SCAN", "starting_structure": "a calculated one from the Alexandria database"}, "ground_state": {"method": "r²SCAN", "program": "our DFT code", "energy_above_hull_meV_per_atom": 71, "magnetic_order": "ferromagnetic"}, "notes_on_the_results": {"notes": ["The remaining notes are on the crystal's structure and ground state.", "The Re ions lie on a symmetry axis and, by a rough count from the net moment, may have their d level partly filled. Uniform strains that split it led to no clearly lower state, but no run started from a Jahn–Teller distortion that alternates from ion to ion. So r²SCAN could have missed a gap that needs such a distortion, or an order of the orbitals or charges.", "The ground state's Fermi level lies about 0.2 eV below a gap of about 1.6 eV, with 2 holes between them for every 19 atoms."]}, "run_times": {"this_property": ["Our DFT code, r²SCAN single point with Bader charges (19 atoms, 8×8×8 k-mesh, spin-polarised): 1.7 min on 16 vCPUs (Intel Xeon)."]}}